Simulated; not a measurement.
{"material": "amorphous Sn₅₅Ga₃₅In₁₀ oxide", "family": "amorphous oxide semiconductors", "design": {"base": "Sn", "second": "In", "second_percent": 10, "third": "Ga", "third_percent": 35, "fourth": null, "fourth_percent": 0}, "nominal_atomic_percent": {"Ga": 12.61, "In": 3.6, "O": 63.96, "Sn": 19.82}, "method": "One cell of this glass, which learned potentials quenched from the melt and DFT then relaxed. One cell's values scatter about the glass's. Springs kept the hot anions from pairing. So fast a quench leaves more disorder than a real glass has, and the composition may really crystallise or unmix. VASP then calculated the cells in r²SCAN+rVV10 at one k-point, without spin. A cell counts as relaxed if no force is over 0.15 eV/Å. A learned potential proposes how the ions follow a strain or a field, and directions in which it slides are pinned. That can leave one cell's modulus a fifth too high. The moduli are Voigt's averages, an upper bound. Neighbours are counted within 1.32 times the cation's usual distance to its three nearest anions, and their means are over the cations. The mean bond length averages each kind of bond's median. The formation energy is from the elements' crystals and molecules, whose runs had their own cutoff and k-meshes, with no correction. The electrons' responses are plain r²SCAN's. The spectrum is of independent electrons on a finer mesh, with the empty bands raised by HSE06's shift. Tauc's line is fitted where α is 30,000 to 200,000 per cm, and no gap is given where it ends well below the cells' lowest transitions. The index is at 633 nm, from ε∞ in a finite field, with that spectrum's dispersion.", "check_against_measurements": {"summary": "Against measurements on dense films and bulk glasses of oxides and oxynitrides, this method's mean error, and its root-mean-square error in a change, were: density 1% low and 5% (45 cases); Young's modulus 18% low and 21% (29 cases); index 1% high and 3% (34 cases); dielectric constant κ 3% low and 37% (76 cases); Tauc gap 13% low and 23% (31 cases, and 1 with no value). Over amorphous materials of all sorts, they were 1% high and 2% for 50 bond lengths, and 1% high and 13% for 53 coordination numbers. No formation energy or thermal conductivity was compared.", "properties": {"density": {"bar": "met", "least_change_taken_as_resolved": "12%"}, "Young's modulus": {"bar": "missed, with an error in a change of 21% (23% among films), against a bar of 11% and 64% for predicting no change", "least_change_taken_as_resolved": "26%"}, "refractive index": {"bar": "missed, with an error in a change of 4.1% among films, against a bar of 3.5% and 19% for predicting no change", "least_change_taken_as_resolved": "7%"}, "dielectric constant κ": {"bar": "missed, with an error in a change of 37% (45% among films), against a bar of 15% and 90% for predicting no change", "least_change_taken_as_resolved": "57%"}, "mean bond length": {"bar": "missed, with an error in a change of 2.7% among films, against a bar of 2% and 22% for predicting no change", "least_change_taken_as_resolved": "4%"}, "mean coordination number": {"bar": "missed, with an error in a change of 13% (15% among films), against a bar of 10% and 69% for predicting no change", "least_change_taken_as_resolved": "17%"}}}, "atoms_in_the_cell": {"Ga": 13, "In": 3, "O": 64, "Sn": 20}, "density_g_per_cm3": 6.339, "youngs_modulus_gpa": 119.918, "mean_coordination": 5.5, "mean_bond_length_angstrom": 2.027, "formation_energy_ev_per_atom": -1.823, "bulk_modulus_gpa": 121.657, "shear_modulus_gpa": 44.889, "failures": [], "structure_from_the_learned_potential": {"cubic_cell_side_angstrom": 10.7, "positions_angstrom": {"Ga": [[1.597, 1.244, 2.372], [6.615, 10.13, 10.526], [1.265, 9.453, 6.074], [0.083, 9.701, 3.194], [8.39, 6.699, 7.624], [0.387, 6.9, 1.729], [9.939, 2.506, 3.47], [2.861, 3.665, 10.028], [7.474, 9.345, 2.943], [10.333, 7.118, 5.013], [6.653, 1.771, 4.047], [2.031, 9.279, 0.685], [1.139, 1.984, 5.792]], "In": [[2.014, 4.422, 3.762], [0.403, 7.536, 8.818], [6.026, 6.511, 5.329]], "O": [[10.639, 8.979, 4.861], [8.408, 10.31, 10.071], [0.656, 10.415, 1.377], [7.178, 5.852, 9.073], [5.848, 2.924, 2.601], [7.11, 4.791, 1.082], [9.201, 3.642, 10.04], [9.598, 6.051, 0.777], [3.842, 3.529, 0.895], [3.008, 0.293, 1.601], [0.422, 3.317, 4.721], [6.244, 3.069, 5.4], [3.717, 8.69, 0.111], [1.093, 5.176, 1.966], [4.868, 6.114, 0.382], [3.998, 7.088, 5.583], [5.605, 5.045, 6.945], [8.437, 2.368, 4.483], [2.933, 4.525, 5.776], [6.97, 7.575, 6.874], [3.53, 4.507, 8.508], [1.51, 8.297, 2.575], [8.19, 5.443, 5.003], [2.724, 2.561, 2.989], [5.009, 1.737, 7.198], [0.102, 2.225, 1.672], [7.379, 7.338, 1.811], [1.887, 9.829, 9.525], [6.152, 5.587, 3.447], [0.992, 5.636, 8.012], [4.942, 0.901, 3.894], [4.603, 8.257, 2.999], [0.436, 0.814, 3.825], [5.699, 3.611, 9.637], [9.155, 9.772, 2.25], [9.89, 7.334, 6.734], [9.296, 2.44, 7.197], [6.443, 8.222, 10.232], [6.254, 9.802, 1.626], [7.388, 0.003, 4.29], [3.11, 1.848, 9.555], [5.373, 9.665, 6.311], [2.993, 1.904, 5.637], [5.698, 1.36, 0.381], [8.617, 10.057, 7.101], [9.828, 6.868, 3.256], [8.232, 1.759, 1.338], [0.95, 7.761, 0.141], [10.481, 1.05, 9.507], [1.464, 6.522, 4.939], [1.242, 2.703, 7.6], [5.312, 10.312, 9.162], [3.973, 7.105, 8.347], [7.372, 8.102, 4.332], [2.673, 9.549, 4.844], [3.125, 10.506, 7.448], [9.282, 4.077, 2.602], [9.098, 7.553, 9.169], [1.802, 8.165, 7.35], [0.664, 0.37, 6.749], [8.967, 4.881, 7.424], [7.257, 1.779, 9.049], [1.037, 3.889, 10.083], [3.511, 5.681, 3.046]], "Sn": [[5.26, 7.986, 1.191], [10.419, 4.137, 0.915], [4.449, 3.439, 6.399], [7.257, 9.38, 5.891], [5.23, 5.546, 8.976], [9.617, 0.487, 0.732], [3.002, 7.6, 3.892], [4.058, 0.197, 5.597], [3.734, 9.065, 8.754], [1.639, 0.87, 8.531], [10.504, 3.915, 8.352], [2.598, 6.24, 6.849], [8.11, 3.69, 6.0], [5.136, 1.645, 9.14], [8.129, 5.715, 2.941], [5.053, 4.801, 1.955], [7.317, 3.017, 0.075], [8.822, 0.808, 8.324], [7.928, 6.833, 10.626], [4.385, 1.673, 2.009]]}}, "structure_relaxed_by_dft": {"cubic_cell_side_angstrom": 10.679, "positions_angstrom": {"Ga": [[1.598, 1.239, 2.37], [6.597, 10.111, 10.497], [1.241, 9.412, 6.07], [0.078, 9.678, 3.197], [8.369, 6.696, 7.633], [0.4, 6.884, 1.717], [9.913, 2.514, 3.46], [2.866, 3.67, 9.998], [7.455, 9.312, 2.933], [10.275, 7.073, 5.01], [6.644, 1.763, 4.026], [2.035, 9.275, 0.688], [1.104, 1.943, 5.748]], "In": [[2.007, 4.417, 3.767], [0.396, 7.534, 8.81], [5.985, 6.52, 5.323]], "O": [[10.593, 8.946, 4.856], [8.398, 10.285, 10.053], [0.652, 10.401, 1.384], [7.181, 5.831, 9.066], [5.848, 2.921, 2.585], [7.093, 4.805, 1.076], [9.179, 3.623, 10.02], [9.609, 6.032, 0.725], [3.845, 3.522, 0.889], [3.01, 0.28, 1.585], [0.403, 3.332, 4.722], [6.228, 3.078, 5.373], [3.712, 8.672, 0.101], [1.105, 5.154, 1.962], [4.846, 6.1, 0.384], [3.972, 7.084, 5.593], [5.618, 5.034, 6.93], [8.417, 2.361, 4.479], [2.943, 4.52, 5.752], [6.939, 7.562, 6.88], [3.523, 4.506, 8.456], [1.517, 8.287, 2.572], [8.266, 5.437, 4.99], [2.729, 2.559, 2.983], [5.01, 1.73, 7.17], [0.099, 2.22, 1.673], [7.375, 7.336, 1.822], [1.874, 9.822, 9.502], [6.152, 5.548, 3.475], [0.98, 5.622, 8.013], [4.929, 0.886, 3.866], [4.615, 8.216, 3.017], [0.446, 0.824, 3.852], [5.681, 3.612, 9.604], [9.131, 9.766, 2.244], [9.872, 7.343, 6.744], [9.274, 2.431, 7.175], [6.428, 8.195, 10.207], [6.22, 9.79, 1.626], [7.368, 10.671, 4.293], [3.114, 1.85, 9.523], [5.352, 9.635, 6.291], [2.973, 1.896, 5.618], [5.689, 1.357, 0.378], [8.6, 10.034, 7.087], [9.812, 6.87, 3.22], [8.205, 1.757, 1.339], [0.969, 7.747, 0.14], [10.468, 1.058, 9.499], [1.446, 6.496, 4.936], [1.238, 2.701, 7.563], [5.294, 10.29, 9.129], [3.98, 7.088, 8.333], [7.368, 8.065, 4.331], [2.652, 9.526, 4.826], [3.111, 10.492, 7.421], [9.25, 4.076, 2.583], [9.074, 7.585, 9.175], [1.815, 8.14, 7.349], [0.63, 0.35, 6.752], [8.953, 4.876, 7.421], [7.249, 1.77, 9.027], [1.04, 3.864, 10.063], [3.51, 5.675, 3.046]], "Sn": [[5.241, 7.97, 1.19], [10.404, 4.125, 0.91], [4.443, 3.432, 6.385], [7.241, 9.352, 5.888], [5.231, 5.546, 8.955], [9.596, 0.496, 0.732], [2.989, 7.586, 3.895], [4.04, 0.19, 5.57], [3.718, 9.047, 8.72], [1.639, 0.881, 8.503], [10.483, 3.901, 8.338], [2.586, 6.207, 6.855], [8.099, 3.694, 5.986], [5.133, 1.64, 9.113], [8.116, 5.712, 2.944], [5.045, 4.795, 1.963], [7.297, 3.022, 0.076], [8.818, 0.803, 8.307], [7.918, 6.822, 10.616], [4.379, 1.669, 1.994]]}}, "run_times": ["melt and quench on the learned potential PET-MAD-S 1.6 (with VASP's single points, to correct its pressure), 6 runs (97 to 100 atoms): 2,234 to 3,789 s each on 16 vCPUs (AMD EPYC, Intel Xeon).", "r²SCAN+rVV10 relaxation in VASP, 6 runs (97 to 100 atoms): 957 to 6,538 s each on 16 vCPUs (AMD EPYC, Intel Xeon).", "r²SCAN response to a field in VASP, 4 runs (97 to 100 atoms): 2,031 to 2,718 s each on 16 vCPUs (AMD EPYC).", "r²SCAN+rVV10 force constants in VASP, 4 runs (97 to 100 atoms): 1,486 to 2,243 s each on 16 vCPUs (AMD EPYC).", "r²SCAN+rVV10 elastic constants in VASP, 6 runs (97 to 100 atoms): 2,847 to 3,547 s each on 16 vCPUs (AMD EPYC, Intel Xeon).", "HSE06 levels in VASP, 4 runs (97 to 100 atoms): 253 to 455 s each on 16 vCPUs (AMD EPYC).", "r²SCAN optical spectrum in VASP, 4 runs (97 to 100 atoms): 1,447 to 3,765 s each on 16 vCPUs (AMD EPYC)."]}